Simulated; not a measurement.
{"formula": "LaNbSn3", "space_group": "P6_3/mmc", "property": "Bader charges", "method": {"name": "r²SCAN, with Bader's analysis of the density", "program": "our DFT code", "known_error": "In our tests on over 100 crystals, our DFT code's and VASP's mean charges of an element differed by 0.01 e in the median, and by about 0.3 e at most, in perchlorates, where our DFT code's match a calculation with all the electrons."}, "notes": ["A Bader charge is not an oxidation state: in a salt it's usually smaller, and in an alloy it also counts how the atoms share the space.", "Our own script averages the atoms' charges, and gives any maximum of the density on a bond between two like atoms of a non-metal or metalloid to those atoms.", "Electrons between the atoms, as in an electride, count as an atom's unless the density has a maximum there.", "The values leave out spin–orbit coupling."], "structure": {"cell": {"a": 7.021, "c": 6.086}, "sites": [["La", "2c", "1/3", "2/3", 0.25], ["Nb", "2a", 0, 0, 0], ["Sn", "6h", 0.8054, 0.6108, 0.25]], "relaxed_in": "r²SCAN", "starting_structure": "a calculated one from the Alexandria database"}, "values": {"mean_charges_e": {"La": 1.47, "Nb": 0.61, "Sn": -0.69}, "mean_basin_volumes_Å3": {"La": 24.4, "Nb": 18.0, "Sn": 29.2}}, "ground_state": {"method": "r²SCAN", "program": "our DFT code", "energy_above_hull_meV_per_atom": 62, "magnetic_order": "none"}, "run_times": {"this_property": ["Our DFT code, r²SCAN single point with Bader charges (10 atoms, 392 k-points): 28 s on 4 vCPUs (AMD EPYC)."]}}